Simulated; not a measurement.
{"material": "amorphous SiO₂/largely crystalline HfO₂ with an oxide layer of 50% Ce and 50% Gd, at 10.9×10¹⁴ cations/cm²", "family": "thinner and thicker dipole layers between amorphous silica and largely crystalline hafnia", "design": {"dopant": "Ce", "codopant": "Gd", "share": 50, "cations": 12}, "added_cations_1e14_per_cm2": {"Ce": 5.44, "Gd": 5.44}, "method": "Learned potentials made this structure. NEP89 quenched the two films, and PET-MAD relaxed them, and then, with every mass set to 25 u, melted the middle of the stack at 5000 K, held it at 3200 K for 4.5 ps, cooled it to 1400 K in 9 ps and then to 100 K, and relaxed it. r²SCAN in VASP at 420 eV (PAW, Γ point, dipole correction) then relaxed it for up to 12 steps, towards 0.12 eV/Å. Atoms tagged 0 stayed where the potentials put them, and those tagged 2 moved as one body. A threshold shift is the vacuum step of a blank, which is the same stack with a layer of HfO₂, less this stack's. The learned potential is poor for open 4f shells, so it melted Y in place of Gd, and only the DFT relaxation tells the two apart. There Gd is trivalent, with its 4f electrons held in the core, so their levels are left out of the gap. Our DFT code has no PAW file of Eu, Gd or Yb with 4f in the core, so VASP calculated these cells. The undoped ones are our DFT code's. The blank's layer has as many cations as this one. What HSE06 adds to the blank is taken from a blank with eight. No cell was tested for whether bonds still join the silica to the hafnia.", "check_against_measurements": "At this dose the method failed its check. With La, Al and Y, mean shifts from the blank were 0.37 V off, where predicting no shift gives 0.29, though the three came out in the measured order. From the stack with no layer, which wasn't the check's zero, they were 0.20 V off. The measured values were interpolated or scaled from other doses, and the other elements and quantities are unchecked at this one. No measured shift was compared for Ce. Measured with Gd alone, in other stacks: about −0.35 V from a cap of unknown dose, though +0.11 V without the gate's silicon overlayer (Caraveo-Frescas et al., Applied Physics Letters, 2012).", "limits": "There is no silicon channel, gate metal or fixed charge, and the layer was put at the interface by hand. The potentials have no explicit long-range electrostatics. PET-MAD's energies favour large dipoles more than r²SCAN's do, so it probably exaggerates differences between layers. The slab's free faces can set its gap. The melt's height is fixed by an assumed volume for each oxide, which the added thickness mostly repeats.", "note": "This is one small glass. Its step scatters from glass to glass by 0.6 to 1.2 V, depending on the layer, so only the mean of many is a prediction. A state's shares are of its weight inside VASP's PAW spheres, and another division would give other shares.", "zero_of_the_shifts": "The blank only adds HfO₂ to HfO₂, which should shift nothing, yet its vacuum step lies 0.41 ± 0.05 V from that of the stack with no layer, for an unknown cause. So the zero of these shifts is unsure by about that much, and those from the blank were mostly more negative than the measured ones.", "threshold_shift_of_all_cells_V": {"mean": -0.702, "standard_error": 0.07, "cells": 125, "mean_from_the_stack_with_no_layer": -0.285}, "r2SCAN": {"vacuum_step_hafnia_less_silica_eV": -0.74, "slab_gap_eV": 1.381, "highest_filled_state_shares": {"O": 0.92, "Si": 0.0, "Hf": 0.02, "Gd": 0.01, "Ce": 0.04}, "lowest_empty_state_shares": {"O": 0.01, "Si": 0.0, "Hf": 0.0, "Gd": 0.0, "Ce": 0.99}, "threshold_shift_V": -1.511, "largest_force_left_eV_per_angstrom": 0.092, "dopants": {"Ce": {"effective_coordination_number": 4.7, "oxygen_bond_angstrom": 2.22, "share_of_its_oxygens_on_Si": 0.43, "share_of_its_oxygens_on_Hf": 0.46}, "Gd": {"effective_coordination_number": 5.28, "oxygen_bond_angstrom": 2.282, "share_of_its_oxygens_on_Si": 0.67, "share_of_its_oxygens_on_Hf": 0.26}}, "Si_O_Si_bridges": 35, "oxygens_on_one_Si": 26, "O_O_bonds": 0}, "structure_from_the_learned_potentials": {"cell_angstrom": [10.5, 10.5, 31.0], "elements": "O O O O O Si Si Si Si O Si Si O O O O O O O O Si Si O O Si Si O O O O Si O O Si Si O O Si O O Si Si Si Si O Si O O O O O O Si Si O O O Si O O O O O Si O O O O O Si O O Hf O Hf Hf Hf Hf O O O O O O O O O O O Hf O O O O O O O O O O O O O O Hf Hf Hf O O O O O Hf Hf Hf O O O O O Hf Hf Hf Hf Hf Hf O Hf O Hf Hf O O O O O Hf Hf O O Hf O O O O Gd O O Ce O O Gd Ce Ce O Gd O O O O O Ce O O Ce Gd O Gd O Ce O Gd O O O O O", "tags": "011010011110010011100101011000111100001111111011100001110000000000111001221111211121211221222121121212211212212121211212122122221122111121222112111111111111111111111111111111111", "positions_angstrom": [[1.5, 6.109, 8.722], [9.567, 3.334, 14.564], [1.293, 9.793, 11.447], [9.453, 1.032, 5.395], [0.33, 6.383, 18.289], [4.208, 8.184, 6.4], [9.647, 2.476, 6.19], [6.527, 8.71, 17.277], [0.169, 8.626, 11.717], [2.738, 3.195, 14.766], [9.739, 4.727, 11.157], [3.072, 6.487, 8.588], [7.533, 4.379, 8.091], [0.716, 4.7, 11.689], [8.498, 3.562, 5.776], [2.8, 2.696, 7.714], [2.237, 1.382, 10.008], [0.5, 1.694, 11.821], [6.913, 3.02, 17.661], [9.347, 2.106, 7.753], [7.524, 4.675, 6.505], [9.525, 1.698, 11.24], [7.769, 8.031, 7.833], [2.999, 1.071, 12.563], [6.704, 9.218, 7.863], [0.076, 6.793, 9.086], [7.749, 9.31, 16.337], [3.265, 4.152, 5.629], [8.193, 6.123, 6.12], [9.105, 8.671, 5.593], [1.833, 0.805, 11.491], [7.023, 3.144, 13.861], [9.184, 0.735, 9.952], [8.395, 2.296, 14.162], [9.963, 10.041, 5.906], [0.976, 9.902, 5.387], [5.645, 8.907, 6.678], [2.952, 1.328, 8.578], [5.963, 7.212, 10.722], [3.936, 6.75, 21.334], [1.84, 9.835, 16.139], [4.478, 7.763, 11.023], [2.807, 8.642, 18.621], [2.986, 4.659, 15.398], [9.626, 5.584, 9.7], [2.338, 2.895, 6.157], [8.522, 1.528, 12.563], [3.467, 6.726, 10.159], [8.482, 5.374, 11.974], [3.351, 7.867, 7.753], [0.69, 3.065, 6.025], [9.98, 10.101, 7.528], [4.397, 5.188, 6.268], [5.131, 10.391, 10.042], [6.036, 9.276, 9.29], [9.198, 7.497, 14.935], [5.934, 4.643, 6.065], [2.359, 10.478, 6.002], [3.961, 5.355, 7.836], [3.424, 9.337, 5.58], [2.252, 0.192, 7.634], [2.692, 1.472, 5.407], [4.458, 0.77, 8.842], [8.807, 7.499, 6.726], [10.143, 7.243, 7.59], [4.354, 6.725, 5.653], [0.016, 7.982, 10.157], [9.072, 3.22, 10.774], [5.883, 0.841, 11.061], [9.003, 0.622, 8.31], [7.481, 0.161, 7.88], [4.112, 9.327, 10.741], [3.893, 4.96, 25.185], [5.043, 3.209, 25.609], [8.089, 8.378, 21.495], [2.951, 1.507, 21.434], [8.274, 4.346, 18.165], [0.065, 10.282, 20.146], [10.293, 3.219, 25.613], [9.185, 10.101, 21.63], [1.544, 5.011, 20.012], [1.451, 3.203, 21.79], [2.601, 3.217, 25.56], [9.167, 6.597, 21.798], [5.364, 4.961, 23.795], [9.691, 1.776, 20.492], [6.647, 6.592, 21.924], [5.363, 8.462, 23.793], [10.29, 10.218, 25.608], [5.566, 10.351, 20.159], [7.848, 10.216, 25.559], [7.89, 8.466, 23.601], [5.364, 1.464, 23.79], [2.985, 9.4, 15.058], [2.599, 10.214, 25.556], [9.678, 10.324, 18.354], [4.043, 10.256, 21.696], [2.643, 1.469, 23.601], [1.568, 1.262, 19.926], [2.641, 8.468, 23.596], [4.023, 3.207, 21.692], [5.04, 10.213, 25.606], [5.038, 6.711, 25.608], [4.274, 1.421, 19.708], [3.02, 4.845, 21.454], [1.229, 10.219, 24.083], [0.565, 3.065, 19.744], [7.892, 4.965, 23.604], [10.289, 6.715, 25.609], [7.076, 1.19, 19.783], [7.847, 6.719, 25.559], [3.899, 4.67, 16.766], [6.482, 3.213, 24.084], [8.027, 1.377, 21.502], [1.232, 3.219, 24.085], [1.614, 8.625, 19.784], [1.435, 6.86, 21.92], [7.893, 1.468, 23.602], [6.691, 10.308, 21.971], [7.85, 3.216, 25.56], [2.222, 5.332, 18.037], [3.891, 8.462, 25.182], [9.142, 8.466, 25.187], [7.853, 5.034, 21.467], [6.478, 6.713, 24.084], [9.145, 4.965, 25.188], [2.597, 6.718, 25.552], [3.896, 1.462, 25.184], [2.588, 9.841, 17.611], [0.114, 6.557, 20.388], [6.48, 10.214, 24.083], [0.113, 8.468, 23.797], [0.615, 8.812, 16.288], [7.157, 3.203, 21.941], [9.554, 8.245, 19.959], [4.003, 4.881, 19.415], [9.145, 1.468, 25.188], [2.861, 8.583, 21.542], [0.115, 1.472, 23.797], [2.642, 4.963, 23.599], [1.227, 6.717, 24.08], [7.359, 7.549, 18.088], [1.535, 0.864, 15.735], [0.113, 4.967, 23.795], [3.986, 7.463, 12.5], [2.278, 6.033, 12.43], [6.162, 10.064, 18.114], [5.901, 4.247, 10.633], [9.481, 7.857, 17.225], [9.732, 2.95, 17.927], [6.517, 8.488, 20.271], [4.633, 7.914, 14.587], [5.373, 6.724, 19.607], [7.07, 5.626, 9.856], [4.077, 8.858, 19.621], [7.974, 0.917, 17.557], [5.537, 10.025, 14.162], [1.507, 5.02, 16.094], [0.858, 7.474, 12.601], [3.068, 7.16, 18.092], [6.939, 5.125, 19.612], [3.93, 0.944, 14.527], [8.49, 5.5, 16.605], [1.888, 3.265, 18.13], [8.232, 5.809, 14.374], [0.736, 2.851, 16.062], [4.569, 1.686, 16.442], [7.889, 9.33, 14.076], [3.375, 5.833, 14.378], [4.643, 2.864, 18.109], [9.455, 4.651, 20.086], [6.631, 2.651, 11.774], [8.312, 1.039, 15.161], [9.305, 9.162, 12.377], [1.458, 10.122, 21.952], [6.761, 7.264, 14.047], [5.26, 7.988, 16.659]]}, "structure_after_r2SCAN": {"cell_angstrom": [10.5, 10.5, 31.0], "elements": "O O O O O Si Si Si Si O Si Si O O O O O O O O Si Si O O Si Si O O O O Si O O Si Si O O Si O O Si Si Si Si O Si O O O O O O Si Si O O O Si O O O O O Si O O O O O Si O O Hf O Hf Hf Hf Hf O O O O O O O O O O O Hf O O O O O O O O O O O O O O Hf Hf Hf O O O O O Hf Hf Hf O O O O O Hf Hf Hf Hf Hf Hf O Hf O Hf Hf O O O O O Hf Hf O O Hf O O O O Gd O O Ce O O Gd Ce Ce O Gd O O O O O Ce O O Ce Gd O Gd O Ce O Gd O O O O O", "tags": "011010011110010011100101011000111100001111111011100001110000000000111001221111211121211221222121121212211212212121211212122122221122111121222112111111111111111111111111111111111", "positions_angstrom": [[1.5, 6.109, 8.722], [9.561, 2.938, 14.439], [1.279, 9.614, 11.226], [9.453, 1.032, 5.395], [0.328, 5.765, 18.094], [4.208, 8.184, 6.4], [9.647, 2.476, 6.19], [6.634, 8.121, 17.193], [0.198, 8.451, 11.644], [2.884, 2.644, 14.601], [9.715, 4.494, 10.971], [3.072, 6.487, 8.588], [7.533, 4.379, 8.091], [0.657, 4.501, 11.583], [8.498, 3.562, 5.776], [2.8, 2.696, 7.714], [2.208, 1.354, 9.997], [0.503, 1.46, 11.862], [6.958, 2.51, 17.433], [9.347, 2.106, 7.753], [7.524, 4.675, 6.505], [9.552, 1.472, 11.224], [7.769, 8.031, 7.833], [3.023, 0.755, 12.471], [6.704, 9.218, 7.863], [0.036, 6.68, 9.046], [7.765, 8.791, 16.196], [3.265, 4.152, 5.629], [8.193, 6.123, 6.12], [9.105, 8.671, 5.593], [1.835, 0.61, 11.418], [7.035, 2.895, 13.776], [9.21, 0.554, 9.924], [8.354, 1.939, 14.056], [9.963, 10.041, 5.906], [0.976, 9.902, 5.387], [5.645, 8.907, 6.678], [2.952, 1.328, 8.578], [5.987, 7.252, 10.769], [3.89, 6.152, 21.093], [1.904, 9.316, 15.928], [4.464, 7.716, 11.048], [2.81, 8.069, 18.386], [3.096, 4.112, 15.216], [9.64, 5.386, 9.55], [2.338, 2.895, 6.157], [8.488, 1.301, 12.463], [3.514, 6.666, 10.137], [8.4, 5.065, 11.772], [3.351, 7.867, 7.753], [0.69, 3.065, 6.025], [9.98, 10.101, 7.528], [4.397, 5.188, 6.268], [5.103, 10.36, 10.046], [6.027, 9.266, 9.284], [9.207, 7.006, 14.793], [5.934, 4.643, 6.065], [2.359, 10.478, 6.002], [3.961, 5.355, 7.836], [3.424, 9.337, 5.58], [2.252, 0.192, 7.634], [2.692, 1.472, 5.407], [4.458, 0.77, 8.842], [8.807, 7.499, 6.726], [10.143, 7.243, 7.59], [4.354, 6.725, 5.653], [-0.159, 7.808, 10.144], [9.119, 2.967, 10.657], [5.837, 0.811, 11.086], [9.003, 0.622, 8.31], [7.481, 0.161, 7.88], [4.096, 9.267, 10.73], [3.859, 4.337, 24.917], [5.009, 2.586, 25.342], [8.086, 7.765, 21.252], [2.914, 0.896, 21.187], [8.317, 3.801, 17.968], [0.047, 9.678, 19.954], [10.259, 2.596, 25.346], [9.121, 9.51, 21.382], [1.512, 4.393, 19.803], [1.419, 2.581, 21.554], [2.567, 2.594, 25.292], [9.113, 5.972, 21.549], [5.329, 4.338, 23.528], [9.63, 1.156, 20.215], [6.6, 5.962, 21.657], [5.328, 7.839, 23.525], [10.255, 9.595, 25.34], [5.52, 9.759, 19.948], [7.813, 9.593, 25.291], [7.855, 7.843, 23.334], [5.33, 0.841, 23.523], [3.085, 8.903, 14.889], [2.564, 9.591, 25.288], [9.709, 9.67, 18.12], [3.989, 9.64, 21.465], [2.608, 0.846, 23.333], [1.527, 0.666, 19.693], [2.606, 7.845, 23.328], [3.976, 2.601, 21.386], [5.006, 9.59, 25.338], [5.004, 6.088, 25.34], [4.211, 0.781, 19.48], [2.975, 4.246, 21.225], [1.194, 9.596, 23.815], [0.539, 2.446, 19.516], [7.857, 4.342, 23.336], [10.255, 6.092, 25.342], [6.961, 0.682, 19.565], [7.812, 6.096, 25.291], [3.968, 4.129, 16.608], [6.448, 2.59, 23.816], [7.974, 0.777, 21.253], [1.197, 2.596, 23.817], [1.611, 8.056, 19.53], [1.399, 6.241, 21.671], [7.859, 0.845, 23.335], [6.647, 9.72, 21.717], [7.816, 2.593, 25.293], [2.233, 4.747, 17.845], [3.857, 7.839, 24.914], [9.107, 7.843, 24.919], [7.809, 4.415, 21.224], [6.443, 6.09, 23.816], [9.11, 4.342, 24.92], [2.563, 6.095, 25.284], [3.862, 0.839, 24.916], [2.628, 9.304, 17.409], [0.078, 5.914, 20.174], [6.445, 9.591, 23.816], [0.078, 7.845, 23.529], [0.708, 8.264, 16.013], [7.111, 2.594, 21.692], [9.603, 7.652, 19.795], [3.962, 4.318, 19.199], [9.111, 0.845, 24.92], [2.832, 7.972, 21.296], [0.08, 0.848, 23.529], [2.608, 4.34, 23.331], [1.192, 6.094, 23.813], [7.556, 7.015, 17.972], [1.587, 0.334, 15.51], [0.078, 4.344, 23.527], [3.953, 7.299, 12.484], [2.315, 5.759, 12.302], [6.179, 9.476, 17.964], [5.845, 4.318, 10.546], [9.589, 7.387, 17.071], [9.722, 2.36, 17.717], [6.498, 7.892, 20.058], [4.7, 7.36, 14.577], [5.359, 6.138, 19.397], [7.068, 5.691, 9.837], [4.077, 8.24, 19.399], [7.986, 0.391, 17.384], [5.607, 9.501, 14.071], [1.6, 4.481, 15.872], [0.96, 7.301, 12.465], [3.016, 6.597, 17.806], [6.91, 4.522, 19.361], [4.009, 0.449, 14.392], [8.53, 4.969, 16.44], [1.844, 2.71, 17.913], [8.245, 5.302, 14.287], [0.766, 2.315, 15.864], [4.65, 1.162, 16.352], [7.866, 8.869, 13.944], [3.495, 5.293, 14.186], [4.758, 2.328, 18.012], [9.426, 4.023, 19.876], [6.714, 2.664, 11.604], [8.237, 0.66, 15.02], [9.363, 8.995, 12.333], [1.404, 9.494, 21.694], [6.773, 6.762, 13.911], [5.37, 7.295, 16.69]]}, "run_times": ["melt and quench of 2 cells with the learned potential PET-MAD, 64 runs (177 atoms): 2,506 to 5,642 s each on 4 vCPUs (AMD EPYC, Intel Xeon).", "r²SCAN relaxation in VASP, 128 runs (177 atoms): 2,319 to 20,330 s each on 16 vCPUs (AMD EPYC, Intel Xeon).", "HSE06 single point in VASP, 4 runs (177 atoms): 1,984 to 5,320 s each on 16 vCPUs (AMD EPYC)."]}